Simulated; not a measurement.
{"formula": "C15H12ClNO2", "space_group": "C2", "property": "orbital make-up of the electronic states", "method": {"name": "r²SCAN+rVV10, with Löwdin's projections of the states", "program": "our DFT code", "known_error": "In our tests on 61 crystals, our DFT code and VASP agreed within 0.05 eV on a centre and 1 point on a share nine times in ten, but another choice of orbitals often changes a share by 10 to 60% of itself, and typically moves a centre by 0.1 eV, or by 0.3 for an early metal's d and 0.7 for a metal's p."}, "notes": ["Our DFT code projects the states on free atoms' orbitals, made orthogonal by Löwdin's method, and our own script averages over energy, so counts and shares are approximate.", "A shell's centre is the mean energy of the middle 80% of its filled states, over all its element's atoms, and its marks are the means around their 10% and 90% points. Its count includes its share of the bonds, so a formally empty shell has one too.", "Energies are from the valence-band top, and states are counted down to −12 eV. A shell may have gaps between its marks, so its centre is a mean and needn't be a level. Weight in a distant band can pull a mark far out, and the centre too.", "The shares of the highest filled and the lowest empty state are means over any states that are degenerate with them. Those within 0.3 eV can differ, since a flatter band nearby can outweigh that state.", "The rest of the states lies in shells that aren't named, such as most elements' outer s, or in no orbital, as between the atoms.", "The remaining notes are on the crystal's structure and ground state.", "In a crystal of molecules, the gap in r²SCAN+rVV10 was typically 35 to 45% narrower than by G₀W₀ in our tests."], "caution": "Some of these results are doubtful; see the notes after them.", "values": {"filled_shells": {"C 2p": {"electrons_per_atom": 2.7, "centre_eV": -4.71, "lower_mark_eV": -9.3, "upper_mark_eV": -0.8}, "H 1s": {"electrons_per_atom": 0.7, "centre_eV": -5.52, "lower_mark_eV": -10.1, "upper_mark_eV": -2.9}, "O 2p": {"electrons_per_atom": 4.5, "centre_eV": -3.67, "lower_mark_eV": -8.2, "upper_mark_eV": -0.5}, "N 2p": {"electrons_per_atom": 3.8, "centre_eV": -5.48, "lower_mark_eV": -10.4, "upper_mark_eV": -0.5}, "Cl 3p": {"electrons_per_atom": 5.1, "centre_eV": -3.11, "lower_mark_eV": -6.4, "upper_mark_eV": -1.4}}, "shares_within_0.3_eV_of_the_valence_band_top_percent": {"C 2p": 63, "O 2p": 17, "N 2p": 10, "Cl 3p": 7, "H 1s": 1, "the rest": 2}, "shares_within_0.3_eV_of_the_conduction_band_bottom_percent": {"C 2p": 86, "O 2p": 3, "H 1s": 2, "N 2p": 1, "the rest": 8}, "shares_of_the_highest_filled_state_percent": {"C 2p": 63, "O 2p": 20, "N 2p": 11, "Cl 3p": 2, "H 1s": 1, "the rest": 2}, "shares_of_the_lowest_empty_state_percent": {"C 2p": 85, "O 2p": 3, "H 1s": 2, "the rest": 9}}, "structure": {"cell": {"a": 17.938, "b": 4.837, "c": 14.933, "beta": 106.18}, "sites": [["C", "4c", 0, -0.004, 0.2442], ["C", "4c", 0.0415, 0.3102, 0.1372], ["C", "4c", 0.0686, 0.163, 0.2318], ["C", "4c", 0.0865, 0.3282, 0.3975], ["C", "4c", 0.1052, 0.3514, 0.3132], ["C", "4c", 0.121, 0.5, 0.472], ["C", "4c", 0.1609, 0.5494, 0.3083], ["C", "4c", 0.1685, 0.2326, 0.1141], ["C", "4c", 0.1742, 0.7016, 0.4655], ["C", "4c", 0.174, 0.6174, 0.8135], ["C", "4c", 0.1942, 0.7241, 0.3824], ["C", "4c", 0.2034, 0.0311, 0.0726], ["C", "4c", 0.2137, 0.3776, 0.191], ["C", "4c", 0.2081, 0.8197, 0.7719], ["C", "4c", 0.2179, 0.4759, 0.8915], ["H", "4c", 0.0181, 0.8593, 0.3046], ["H", "4c", 0.0233, 0.8671, 0.817], ["H", "4c", 0.0463, 0.1313, 0.7474], ["H", "4c", 0.0447, 0.1767, 0.4059], ["H", "4c", 0.0671, 0.3629, 0.0134], ["H", "4c", 0.1137, 0.0178, 0.2257], ["H", "4c", 0.1127, 0.5713, 0.7866], ["H", "4c", 0.1682, 0.9155, 0.0135], ["H", "4c", 0.1748, 0.9371, 0.7123], ["H", "4c", 0.1999, 0.8368, 0.5238], ["H", "4c", 0.1907, 0.3187, 0.9233], ["H", "4c", 0.2356, 0.8779, 0.3736], ["O", "4c", 0.0241, 0.4125, 0.89], ["O", "4c", 0.18, 0.5947, 0.2262], ["N", "4c", 0.0889, 0.2949, 0.0811], ["Cl", "4c", 0.0974, 0.4581, 0.5765]], "relaxed_in": "r²SCAN+rVV10", "starting_structure": "a measured one from the Crystallography Open Database"}, "ground_state": {"method": "r²SCAN+rVV10", "program": "our DFT code", "energy_above_hull_meV_per_atom": 248, "magnetic_order": "none"}, "notes_on_the_results": {"notes": ["What a shell has below the lowest energy that is counted, as in the 2s bands of N, O and F, is left out, so its count can be short. That limit may run through a band here, so the marks and centres of H 1s and N 2p may depend on it."]}, "run_times": {"this_property": ["Our DFT code, r²SCAN+rVV10 single point with density of states (62 atoms, 108 k-points, 576-point k-mesh for the density of states): 5.0 min on 16 vCPUs (AMD EPYC)."]}}